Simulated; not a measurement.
{"step": "Mo(PF2)(PF3)2* → Mo(PF3)2* + PF2*", "face": "Mo(110)", "about": "Part of a network of reactions for the thermal atomic layer deposition of Mo on itself. The slab was cut from the crystal at rev-vdW-DF2's lattice (a = 3.149 Å), and is 6.7 Å thick, with its lowest 50% of atoms held. In rev-vdW-DF2's tests of this slab with Cl, CO and an adatom, a finer k-mesh than the energies' moved an energy of adsorption by up to 0.03 eV (1.5%), a wider cell (where the site was the same) by 0.02 eV (0.8%), and more held layers by 0.02 eV (0.9%), where the percentages are of those energies' mean size. ", "method": "Plane-wave PAW DFT in our DFT code. rev-vdW-DF2 made the structures and vibrations, from starts that learned potentials proposed, and r²SCAN+rVV10, optB88-vdW and RPBE are single points on those structures. optB88-vdW is close kin to rev-vdW-DF2, so their agreement shows little, and RPBE has no dispersion, so it binds large fragments too weakly. A star marks what is adsorbed. Each fragment is alone in its cell on a clean face, where a film that grows is crowded and rough. Energies are electronic, with no zero-point energy unless they say so. The slab is Mo100, with its lowest 50 atoms held, in a cell of 1.75 nm² by 25 Å, with a dipole correction. Its k-mesh is 2×2 shifted for structures and 3×3 for energies, which are extrapolated from a Gaussian smearing of 0.2 eV. Each energy had a search for lower electronic states. rev-vdW-DF2's also tested for a magnet, and the other methods have spin only where it found one. Wavenumbers are with the slab held still, so by the reduced mass the stretch of a bond to one of its atoms is too low, by up to about half where that atom is much the lighter. Reactants and products are each at their lowest found, and apart, from runs that aren't among those timed here. Atoms count as bonded within 1.22 times the sum of their covalent radii plus 0.1 Å, and hollows of different stacking aren't told apart.", "search": "The learned potential PET-MAD began 18 scans and 40 guesses with the bonds half made, and refined the lowest, which it also tried at 24 other places. Another learned potential climbed from 32 copies of the lowest tops. DFT tried 2 of the lowest paths, and a lower one may exist. Moves between sites and conformers are taken to be faster than the step. One calculator jumped between all these structures, which is the likely cause of any warning on its trajectory's energy.", "known_errors": ["Against 15 barriers of small molecules on Ru, Rh, Ir and NiAl, derived from measurements (three are those of functionals that match molecular beams, one of them RPBE), the mean absolute error was 0.41 eV (46% of the mean size) in rev-vdW-DF2, 0.50 (55%) in r²SCAN+rVV10, 0.35 (39%) in optB88-vdW and 0.16 (18%) in RPBE. On average rev-vdW-DF2 put the 7 from the gas 0.56 eV (77%) too low, the 5 splittings on the surface 0.29 eV (31%) too low and the 3 recombinations 0.28 eV (22%) too high. In rev-vdW-DF2, 29 differences between them of over 0.2 eV (0.87 on average) were 58% off, and 86% had the right sign. So rev-vdW-DF2 missed our pass mark (0.2 eV and 25%, with differences under 50% off and 85% right in sign). RPBE met it. Trends between faces are barely tested. No measured case had a halogen, a precursor or a large ligand, or was on Mo or a silicide.", "In all 26 whole reactions that were checked against tabulated enthalpies (of metal halides, carbonyls and RuO₄), all four methods put the way from the gaseous precursor to the film too far uphill, by a mean 1.6 to 1.9 eV a molecule (47% to 57% of the mean size). Their spread doesn't show this error, and how it's shared among the steps is unknown.", "A random 162 steps were searched again on PET-MAD alone, about three times as hard and from another seed. In rev-vdW-DF2 its top was over 0.1 eV lower (about 14% of a typical barrier) in 24, and that much higher in 11. Only 10 of the lower ones were converged saddles that lead to the products, and those were at most 0.5 eV lower.", "As a test of the program alone, VASP made r²SCAN+rVV10 single points on the same structures for 1099 steps of smaller fragments without spin. Its barriers differed from our DFT code's by a mean 0.004 eV (0.6% of their mean size), and by at most 0.03."], "outcome": "The top is a saddle that was converged on DFT's forces, with a negative curvature along its mode. DFT relaxations from its two sides gave the structures before and after it. Those could stop at 0.05 eV/Å, so either may be a shelf and no true minimum.", "top_above_the_reactants_eV": {"rev-vdW-DF2": 0.47, "r²SCAN+rVV10": 0.52, "optB88-vdW": 0.45, "RPBE": 0.45, "range": "0.07 eV, 15% of their mean size (0.07 eV without RPBE)"}, "reaction_energy_eV": {"rev-vdW-DF2": -1.08, "r²SCAN+rVV10": -1.28, "optB88-vdW": -1.02, "RPBE": -1.1, "range": "0.26 eV, 23% of their mean size (0.26 eV without RPBE)", "signs": "agree"}, "rates": {"about": "By transition-state theory, at kT/h over the highest in free energy of the top and the two sides, with no tunnelling, diffusion or count of equivalent paths. Where two fragments meet, a constant is per site, and is to be multiplied by both coverages. The adsorbate's atoms vibrate harmonically on a rigid slab, with imaginary modes and those under 50 cm⁻¹ raised to that, which understates the entropy of what is loosely bound.", "°C": [200, 300, 400], "forward": {"rev-vdW-DF2_zero_point_change_to_the_top_eV": -0.01, "rev-vdW-DF2_prefactor_over_the_top_at_300_°C_per_s": "6.6e+12", "log10_rate_constant_per_s": {"rev-vdW-DF2": [7.9, 8.8, 9.4], "r²SCAN+rVV10": [7.4, 8.3, 9.0], "optB88-vdW": [8.1, 8.9, 9.5], "RPBE": [8.1, 8.9, 9.5], "range": [0.7, 0.6, 0.5], "range_without_RPBE": [0.7, 0.6, 0.5]}}, "backward": {"rev-vdW-DF2_zero_point_change_to_the_top_eV": 0.0, "rev-vdW-DF2_prefactor_over_the_top_at_300_°C_per_s": "8.5e+12", "log10_rate_constant_per_s": {"rev-vdW-DF2": [-3.5, -0.6, 1.4], "r²SCAN+rVV10": [-6.2, -2.8, -0.5], "optB88-vdW": [-2.7, 0.0, 1.9], "RPBE": [-3.5, -0.6, 1.4], "range": [3.5, 2.8, 2.4], "range_without_RPBE": [3.5, 2.8, 2.4]}}}, "in_rev-vdW-DF2": {"apart": {"Mo(PF2)(PF3)2*": "Mo to 4 Mo; P to 1 Mo; F to 1 Mo; P to 4 Mo", "Mo(PF3)2*": "Mo to 4 Mo; P to 1 Mo (×2)", "PF2*": "P to 4 Mo"}, "along_the_path": {"before": {"eV_against_the_top_on_the_structures_mesh": -0.45, "parting_Mo1–P11_Å": 2.87, "bonded": "Mo to 4 Mo; P to 1 Mo; F to 1 Mo; P to 4 Mo"}, "top": {"eV_against_the_top_on_the_structures_mesh": 0.0, "parting_Mo1–P11_Å": 2.92, "bonded": "Mo to 4 Mo; F to 1 Mo; P to 3 Mo"}, "after": {"eV_against_the_top_on_the_structures_mesh": -0.15, "parting_Mo1–P11_Å": 3.65, "bonded": "Mo to 4 Mo; P to 1 Mo; F to 1 Mo; P to 2 Mo"}}, "at_the_top": {"bonds_to_the_slab_Å": {"Mo1–Mo(s)": [2.41, 2.73, 2.96, 3.02], "F8–Mo(s)": [2.43], "P11–Mo(s)": [2.37, 2.6, 2.72]}, "own_bonds_Å": {"Mo1–P3": 2.35, "F2–P3": 1.6, "P3–F4": 1.59, "P3–F5": 1.59, "Mo1–P7": 2.33, "F6–P7": 1.59, "P7–F8": 1.66, "P7–F9": 1.59, "Mo1–P11": 2.92, "F10–P11": 1.63, "P11–F12": 1.65}, "bader_charge_e": -1.05, "bader_charges_e": {"Mo1": 0.33, "F2": -0.82, "P3": 2.12, "F4": -0.81, "F5": -0.79, "F6": -0.81, "P7": 2.04, "F8": -0.82, "F9": -0.78, "F10": -0.8, "P11": 0.88, "F12": -0.8}, "work_function_eV": {"clean": 4.84, "with_it": 5.26}, "d_band_centre_of_the_bonded_atoms_when_clean_eV": -0.2, "largest_move_of_a_slab_atom_Å": 0.14, "wavenumbers_cm-1": "85i 21 37 43 49 56 63 76 88 94 103 108 142 161 175 183 204 209 229 253 269 327 334 346 355 396 472 478 591 646 700 755 762 780 795 803", "structure_Å": "Mo1 0.00 0.00 2.03; F2 2.61 -2.09 3.15; P3 1.91 -0.66 3.23; F4 3.25 0.20 3.19; F5 1.73 -0.67 4.81; F6 1.68 2.69 3.37; P7 0.25 2.07 3.06; F8 -0.35 3.49 2.44; F9 -0.37 2.34 4.50; F10 -3.35 1.27 3.16; P11 -2.91 0.30 1.93; F12 -2.75 -0.97 2.98; Mo(s) -1.02 -1.50 -0.01; Mo(s) -1.89 1.16 -0.03; Mo(s) 1.72 -1.45 0.11; Mo(s) 0.87 1.14 0.10; Mo(s) -0.07 3.71 0.04; Mo(s) -3.71 -1.47 0.02; Mo(s) -4.60 1.07 0.12"}}, "notes": ["Whatever has over nine atoms other than H is in a wider cell than the rest. Each energy is taken against its own cell's clean slab."], "run_times": ["a search for a fragment's poses with the learned potential PET-MAD (112 atoms): 1,358 s on 16 vCPUs (AMD EPYC).", "a search for a step's saddles with the learned potential PET-MAD (112 atoms): 1,752 s on 16 vCPUs (AMD EPYC).", "rev-vdW-DF2 search for a saddle and its ends in our DFT code, with the learned potential PET-MAD choosing the steps, 2 runs (112 atoms): 838 to 3,108 s each on 16 vCPUs (AMD EPYC).", "rev-vdW-DF2 relaxation of a slab in our DFT code (100 atoms): 112 s on 16 vCPUs (AMD EPYC).", "rev-vdW-DF2 single point on a slab in our DFT code, with a search for lower electronic states, 2 runs (100 atoms): 64 to 610 s each on 16 vCPUs (AMD EPYC).", "r²SCAN+rVV10 single point on a slab in our DFT code, with a search for lower electronic states, 2 runs (100 to 112 atoms): 253 to 393 s each on 16 vCPUs (AMD EPYC).", "optB88-vdW single point on a slab in our DFT code, with a search for lower electronic states, 2 runs (100 to 112 atoms): 78 to 150 s each on 16 vCPUs (AMD EPYC).", "RPBE single point on a slab in our DFT code, with a search for lower electronic states, 2 runs (100 to 112 atoms): 63 to 119 s each on 16 vCPUs (AMD EPYC).", "searches for saddles and their ends with a learned potential, and not DFT (112 atoms): 36 s on one shared H100.", "a run of our DFT code that needed more memory (112 atoms): 833 s on 16 vCPUs (AMD EPYC).", "rev-vdW-DF2 single point on a slab in our DFT code, with a search for lower electronic states (112 atoms): 378 s on 32 vCPUs (AMD EPYC).", "rev-vdW-DF2 force constants of an adsorbate by finite differences in our DFT code, 2 runs (112 atoms): 1,546 to 1,622 s each on 16 vCPUs (AMD EPYC)."]}